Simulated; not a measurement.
{"step": "SiH2Cl2* → SiHCl2* + H*", "covered_by": "CH3*, 6 in the cell, or 4.8 a nm²", "face": "tetragonal WSi₂(112)", "about": "Part of a network of reactions for the thermal atomic layer deposition of WSi2 on itself. The slab was cut from the crystal at rev-vdW-DF2's lattice (a = 3.226, c = 7.858 Å), and is 8.4 Å thick, with its lowest 57% of atoms held and Si outermost. In rev-vdW-DF2 it had the lowest surface energy of 19 endings of 9 low-index faces that aren't polar, each in its smallest cell, at chemical potentials midway between those of the film's equilibria with its two neighbouring solids. In rev-vdW-DF2's tests of this slab with Cl, CO and an adatom, a finer k-mesh than the energies' moved an energy of adsorption by up to 0.005 eV (0.3%), a wider cell (where the site was the same) by 0.04 eV (2.4%), and more held layers by 0.09 eV (5.5%), where the percentages are of those energies' mean size. Its outer atoms shift off their symmetric places, in patterns that lie within 0.02 eV a cell of one another. The film is taken to be this form of the crystal, though it may grow in another, or be amorphous.", "method": "Plane-wave PAW DFT in our DFT code. rev-vdW-DF2 made the structures and vibrations, from starts that learned potentials proposed, and r²SCAN+rVV10, optB88-vdW and RPBE are single points on those structures. optB88-vdW is close kin to rev-vdW-DF2, so their agreement shows little. RPBE has no dispersion, so it binds large fragments too weakly, to the slab and to each other. A star marks what is adsorbed. Energies are electronic, with no zero-point energy unless they say so. PET-MAD ran with D3 dispersion. The slab is W24Si60, with its lowest 48 atoms held, in a cell of 1.24 nm² by 27.5 Å, with a dipole correction. Its k-mesh is 2×2 shifted for structures and 3×3 for energies, which are extrapolated from a Gaussian smearing of 0.2 eV. Each energy had a search for lower electronic states. rev-vdW-DF2's also tested for a magnet, and the other methods have spin only where it found one. In a bond or a structure the slab's atoms are marked (s) and the layer's (l), and z is from the slab's highest atom under the layer alone. Atoms count as bonded within 1.22 times the sum of their covalent radii plus 0.1 Å, and hollows of different stacking aren't told apart. Wavenumbers are with the slab held still, so by the reduced mass the stretch of a bond to one of its atoms is too low, by up to about half where that atom is much the lighter. The layer is held still too, so the stretch of a heavy atom's bond to one of its light atoms can be several times too low. The layer's copies are spectators, and whatever the equation names is added to them. Every structure has that same count, which stay whole on the slab but are arranged anew, and its energy is taken against the layer alone, as its own search arranged it, which needn't be the lowest way. What is added can squeeze the spectators into the rest of a small cell, which can cost more than on a wide face at this coverage. Only a metal atom that is added, bare or in a complex, may bond to spectators, and not if one of its ligands is their like. Any other bond to one counts as another species, and so as another step. Whether such a layer would form, or last at a process's temperature, isn't tested here. Each reactant and product is at its lowest found, in a cell of its own with the whole layer. But SiH2Cl2* was sought by landing the free molecule, so a lower form may lie behind a barrier. A path may pass through such a form, and the values still count from the given one.", "the_layer_alone_in_rev-vdW-DF2": {"copies_by_their_bonds": {"C to 1 Si": 6}}, "search": "The learned potential PET-MAD began 18 scans and 40 guesses with the bonds half made, tried tops in 80 further arrangements of the spectators, and refined the lowest. DFT tried 2 of its lowest paths, and a lower one may exist. Moves between sites, of the spectators too, are taken to be faster than the step.", "known_errors": ["Against 15 barriers of small molecules on Ru, Rh, Ir and NiAl, derived from measurements (three are those of functionals that match molecular beams, one of them RPBE), the mean absolute error was 0.41 eV (46% of the mean size) in rev-vdW-DF2, 0.50 (55%) in r²SCAN+rVV10, 0.35 (39%) in optB88-vdW and 0.16 (18%) in RPBE. On average rev-vdW-DF2 put the 7 from the gas 0.56 eV (77%) too low, the 5 splittings on the surface 0.29 eV (31%) too low and the 3 recombinations 0.28 eV (22%) too high. In rev-vdW-DF2, 29 differences between them of over 0.2 eV (0.87 on average) were 58% off, and 86% had the right sign. So rev-vdW-DF2 missed our pass mark (0.2 eV and 25%, with differences under 50% off and 85% right in sign). RPBE met it. Trends between faces are barely tested. No measured case had a halogen, a precursor or a large ligand, or was on Mo or a silicide.", "That check is of clean faces. Among spectators only two values were checked, water's binding among O on Ru and CO's barrier to burning among O on Rh (with 0.44 of a layer, against the measured 0.5), and the mean absolute error was 0.18 eV (20% of the mean size) in rev-vdW-DF2, 0.33 (37%) in r²SCAN+rVV10, 0.18 (21%) in optB88-vdW and 0.27 (30%) in RPBE. These are too few for a pass.", "A lower arrangement may exist. A fragment that is no step's reactant has seldom had such a start.", "Of 161 random states and tops on covered faces, a search twice as long from another seed found one lower by over 0.1 eV for 29 (18%), by 1.12 eV at most, and only a higher one for 25. It found one for 1 of the 2 that had none.", "In 14 random cases with no spin in the narrower cells, VASP's r²SCAN+rVV10 gave the saddles' heights over their two ends within 0.008 eV of this program's on average (1.0% of their mean size), and 0.04 eV at worst."], "outcome": "The top is a saddle that was converged on DFT's forces, with a negative curvature along its mode. DFT relaxations from its two sides gave the structures before and after it. Those could stop at 0.05 eV/Å, so either may be a shelf and no true minimum. The saddle's mode hardly changes the reacting Si–H distance, so it's mainly another motion, such as a turn, a slide or an approach to the slab.", "top_above_the_reactants_eV": {"covered": {"rev-vdW-DF2": 0.97, "r²SCAN+rVV10": 1.04, "optB88-vdW": 0.95, "RPBE": 1.82, "range": "0.87 eV, 73% of their mean size (0.09 eV without RPBE)"}, "clean": {"rev-vdW-DF2": 0.25, "r²SCAN+rVV10": 0.3, "optB88-vdW": 0.33, "RPBE": 0.31}}, "top_above_the_free_molecule_eV": {"covered": {"rev-vdW-DF2": 0.72, "r²SCAN+rVV10": 0.75, "optB88-vdW": 0.59, "RPBE": 2.01, "range": "1.42 eV, 140% of their mean size (0.16 eV without RPBE)", "signs": "agree"}, "clean": {"rev-vdW-DF2": -0.13, "r²SCAN+rVV10": -0.09, "optB88-vdW": -0.13, "RPBE": 0.49}}, "top_above_the_products_eV": {"covered": {"rev-vdW-DF2": 1.28, "r²SCAN+rVV10": 1.42, "optB88-vdW": 1.23, "RPBE": 1.0, "range": "0.42 eV, 34% of their mean size (0.19 eV without RPBE)"}, "clean": {"rev-vdW-DF2": 1.5, "r²SCAN+rVV10": 1.72, "optB88-vdW": 1.56, "RPBE": 1.53}}, "reaction_energy_eV": {"covered": {"rev-vdW-DF2": -0.31, "r²SCAN+rVV10": -0.39, "optB88-vdW": -0.27, "RPBE": 0.82, "range": "1.21 eV, 270% of their mean size (0.12 eV without RPBE)", "signs": "differ, but only by RPBE's"}, "clean": {"rev-vdW-DF2": -1.25, "r²SCAN+rVV10": -1.42, "optB88-vdW": -1.23, "RPBE": -1.22}}, "rise_of_the_top_from_the_clean_face_eV": {"rev-vdW-DF2": 0.85, "r²SCAN+rVV10": 0.84, "optB88-vdW": 0.72, "RPBE": 1.52, "range": "0.80 eV, 81% of their mean size (0.13 eV without RPBE)", "signs": "agree"}, "rates": {"about": "By transition-state theory, at kT/h over the highest in free energy of the top and the two sides, with no tunnelling, diffusion or count of equivalent paths. Where two fragments meet, a constant is per site, and is to be multiplied by both coverages. The adsorbate's atoms vibrate harmonically on a rigid slab, with imaginary modes and those under 50 cm⁻¹ raised to that, which understates the entropy of what is loosely bound. They leave out the layer's own vibrations and the entropy of its arrangements.", "°C": [200, 300, 400], "forward": {"rev-vdW-DF2_zero_point_change_to_the_top_eV": -0.03, "rev-vdW-DF2_prefactor_over_the_top_at_300_°C_per_s": "2.3e+11", "log10_rate_constant_per_s": {"rev-vdW-DF2": [1.4, 3.1, 4.3], "r²SCAN+rVV10": [0.7, 2.6, 3.9], "optB88-vdW": [1.6, 3.3, 4.5], "RPBE": [-7.7, -4.3, -2.0], "range": [9.3, 7.6, 6.5], "range_without_RPBE": [0.9, 0.7, 0.6]}}, "backward": {"rev-vdW-DF2_zero_point_change_to_the_top_eV": 0.01, "rev-vdW-DF2_prefactor_over_the_top_at_300_°C_per_s": "4.6e+12", "log10_rate_constant_per_s": {"rev-vdW-DF2": [-1.1, 1.3, 3.0], "r²SCAN+rVV10": [-2.6, 0.0, 1.9], "optB88-vdW": [-0.5, 1.8, 3.4], "RPBE": [1.9, 3.8, 5.1], "range": [4.5, 3.8, 3.2], "range_without_RPBE": [2.1, 1.8, 1.5]}}, "from_the_gas": {"about": "Of an ideal gas that is trapped at every collision, and then either leaves or takes this step, on 15 sites a nm². It assumes a free way to where the path begins, which may be a ready hole in the layer, so the real chance may be orders of magnitude lower.", "collisions_per_site_and_s_at_10_Pa": [8000.0, 7300.0, 6700.0], "log10_chance_per_collision_if_the_way_in_is_free": {"rev-vdW-DF2": [-12.3, -10.8, -9.8], "r²SCAN+rVV10": [-12.7, -11.1, -10.0], "optB88-vdW": [-11.0, -9.8, -8.9], "RPBE": [-26.1, -22.2, -19.5], "range": [15.1, 12.4, 10.6], "range_without_RPBE": [1.7, 1.3, 1.1]}}}, "in_rev-vdW-DF2": {"apart": {"SiH2Cl2*": "it lies clear of the slab", "SiHCl2*": "Si to 1 Si and 1 W", "H*": "H to 1 W"}, "along_the_path": {"before": {"eV_against_the_top_on_the_structures_mesh": -0.98, "parting_Si2–H4_Å": 1.49, "bonded": "it lies clear of the slab"}, "top": {"eV_against_the_top_on_the_structures_mesh": 0.0, "parting_Si2–H4_Å": 1.52, "bonded": "no bond to the slab"}, "after": {"eV_against_the_top_on_the_structures_mesh": -1.1, "parting_Si2–H4_Å": 2.69, "bonded": "Si to 2 Si and 1 W; H to 1 Si; H to 1 Si and 1 W"}}, "at_the_top": {"bonds_to_the_slab_Å": "none, and the nearest contact is 2.23 Å", "own_bonds_Å": {"Cl1–Si2": 2.08, "Si2–H3": 1.49, "Si2–H4": 1.52, "Si2–Cl5": 2.06}, "bader_charge_e": -0.11, "bader_charges_e": {"Cl1": -0.74, "Si2": 2.63, "H3": -0.64, "H4": -0.63, "Cl5": -0.74}, "work_function_eV": {"the_layer_alone": 4.12, "with_it": 4.28}, "wavenumbers_cm-1": "47i 37 75 86 92 170 201 459 532 617 679 751 819 1785 2156", "to_the_nearest_spectators_Å": ["Cl1–H(l) 2.71", "Cl5–H(l) 2.92", "Si2–C(l) 3.41"], "structure_Å": "Cl1 0.00 0.00 3.61; Si2 1.17 -0.86 2.13; H3 2.31 0.05 1.81; H4 0.27 -1.13 0.94; Cl5 1.95 -2.61 2.89; H(l) 0.71 2.41 2.58; H(l) 4.71 -3.42 2.38; C(l) -1.59 -2.83 1.90"}}, "notes": ["In RPBE the reactant lies above the free molecule at this structure, so barriers and rates from that state mean little there."], "doubts": ["Some of these results are doubtful; see the notes after them."], "notes_on_the_results": {"doubts": ["SiHCl2*, with the layer, moves an atom of the slab by about 1.02 Å, so it doesn't simply lie on the face as that was cut.", "In rev-vdW-DF2 1 of 5 starts of SiHCl2* on the clean face didn't stay as they were. The lowest of those became SiCl2* + H*, 0.32 eV below the given state, which may be short-lived.", "The top, with the layer, moves an atom of the slab by about 1.7 Å, so it doesn't simply lie on the face as that was cut."]}, "run_times": ["a search for a fragment's layers with the learned potential PET-MAD (156 atoms): 7,983 s on 16 vCPUs (AMD EPYC).", "anneals by molecular dynamics, and relaxations with a learned potential, and not DFT (108 atoms): 103 s on one shared H100.", "relaxations with a learned potential, and not DFT (108 atoms): 1 s on one shared H100.", "rev-vdW-DF2 relaxation of a slab in our DFT code, 2 runs (108 atoms): 119 to 183 s each on 16 vCPUs (AMD EPYC, Intel Xeon).", "rev-vdW-DF2 single point on a slab in our DFT code, with a search for lower electronic states, 4 runs (108 to 113 atoms): 53 to 465 s each on 16 vCPUs (AMD EPYC, Intel Xeon).", "a search for a fragment's poses with the learned potential PET-MAD (89 atoms): 483 s on 16 vCPUs (AMD EPYC).", "a search for a step's saddles with the learned potential PET-MAD, 2 runs (89 to 113 atoms): 597 to 1,910 s each on 16 vCPUs (AMD EPYC, Intel Xeon).", "a search for a fragment's poses among spectators with the learned potential PET-MAD (113 atoms): 295 s on 16 vCPUs (AMD EPYC).", "rev-vdW-DF2 search for a saddle and its ends in our DFT code, with the learned potential PET-MAD choosing the steps (113 atoms): 669 s on 16 vCPUs (AMD EPYC).", "r²SCAN+rVV10 single point on a slab in our DFT code, with a search for lower electronic states, 2 runs (108 to 113 atoms): 199 to 257 s each on 16 vCPUs (Intel Xeon).", "optB88-vdW single point on a slab in our DFT code, with a search for lower electronic states, 2 runs (108 to 113 atoms): 39 to 59 s each on 16 vCPUs (AMD EPYC).", "RPBE single point on a slab in our DFT code, with a search for lower electronic states, 2 runs (108 to 113 atoms): 44 to 80 s each on 16 vCPUs (Intel Xeon).", "rev-vdW-DF2 force constants of an adsorbate by finite differences in our DFT code (113 atoms): 842 s on 16 vCPUs (Intel Xeon)."]}